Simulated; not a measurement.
{"formula": "BiAlTe3", "space_group": "P2_1/m", "property": "refractive index and optical absorption", "method": {"name": "r²SCAN+rVV10 by independent particles, moved to HSE06's gap, without excitons, local fields, phonons or spin–orbit coupling", "program": "dft", "known_error": "In our test on PbTe, whose gap spin–orbit coupling nearly closes, this method falsely made it a solar cell of 28% efficiency."}, "notes": ["If p, d or f levels of Bi and Te form a band edge, spin–orbit coupling mixes them, which can brighten a weak or forbidden transition, though not one that parity forbids, and can shrink the spread between polarisations.", "The onsets share the error of HSE06's gap. In our tests on 56 compounds of Tl, Pb or Bi, HSE06 without spin–orbit coupling missed the measured gap by 0.5 eV on average, and was usually too wide.", "Coordinates of k are in the reciprocal axes of the conventional cell.", "The remaining notes are on the crystal's structure and ground state.", "The ground state's two gaps alone don't show whether spin–orbit coupling has inverted the bands.", "Without spin–orbit coupling, the gap in r²SCAN+rVV10 of a compound of Pb, Bi or Po can be far wider than the real one, as it is in PbTe and Bi₂Te₃.", "With spin–orbit coupling a gap in r²SCAN+rVV10 is usually too narrow, unless the bands are inverted, so it needn't be nearer the real one than the gap without."], "caution": "Some of these results are doubtful; see the notes after them.", "structure": {"cell": {"a": 8.189, "b": 4.144, "c": 10.801, "beta": 91.36}, "sites": [["Bi", "2e", 0.2114, 0.25, 0.0672], ["Al", "2e", 0.4517, 0.25, 0.6162], ["Te", "2e", 0.0098, 0.25, 0.8193], ["Te", "2e", 0.5026, 0.25, 0.8487], ["Te", "2e", 0.7193, 0.25, 0.4773]], "relaxed_in": "r²SCAN+rVV10", "starting_structure": "a calculated one from the Alexandria database"}, "values": {"refractive_index_at_long_wavelengths": 3.35, "electronic_permittivity": 11.2, "refractive_index_at_589_nm": 4.4, "refractive_index_at_589_nm_by_polarisation": {"at 30° from c": 3.75, "along b": 4.56, "at 32° from a": 4.85}, "birefringence_at_long_wavelengths": 0.687, "birefringence_at_589_nm": 1.094, "abbe_number": null, "onset_of_direct_absorption_at_1_per_μm_eV": 1.29, "onset_above_band_gap_eV": 0.65, "onset_of_direct_absorption_at_10_per_μm_eV": 1.87, "direct_absorption_at_589_nm_per_μm": 21, "efficiency_of_an_ideal_solar_cell_0.5_μm_thick_by_direct_absorption_percent": 12.1}, "ground_state": {"method": "r²SCAN+rVV10", "program": "dft", "energy_above_hull_meV_per_atom": 99, "magnetic_order": "none"}, "notes_on_the_results": {"notes": ["Spin–orbit coupling takes much of HSE06's gap, so this spectrum, which lacks it, may be far from the real one.", "Every transition is moved up by 0.24 eV, which makes the least direct gap 0.65 eV, as in HSE06. The band gap in HSE06 is 0.63 eV, and without phonons nothing is absorbed between the two.", "The transition across r²SCAN+rVV10's least direct gap, at a point near k = (0.01, 0, −0.25), is weak: its Kane energy 2|p|²/m is 0.03 eV, as a mean over polarisations. The first transition at that point whose mean Kane energy is 1 eV or more lies 0.65 eV higher.", "Direct absorption that is under 1 per μm, but can still matter in a thick piece, begins at the least direct gap of 0.65 eV.", "Some polarisation reaches 1 per μm at 1.27 eV, and at 1.81 eV all of them do, a spread of 0.54 eV. The first polarisation lies along a and the last along c, 90° apart.", "Up to 8 eV, the mean ε₂, smoothed by 0.1 eV, has a peak of 14 at 3.3 eV.", "Light of 589 nm lies above the direct gap, so the index there is the real part of a complex one, which we haven't tested and which can change fast with the wavelength. The mean index doesn't rise from 656 nm to 486, where it is 4.25 and 3.87, so it has no Abbe number.", "Sunlight (AM1.5G) offers 61.2 mA/cm² above the band gap of 0.63 eV, of which a film 500 nm thick on a mirror, with no reflection at its front, absorbs 37.7. With only the radiative loss of a perfect absorber with that gap, a film's efficiency would be 12.1%.", "Spin–orbit coupling, which is left out, narrows the least direct gap by 0.39 eV, and may move the onsets by as much. A solar cell's efficiency could be far from this one.", "Spin–orbit coupling may invert these bands, which would make this spectrum's edge false."]}, "run_times": {"this_property": ["HSE06 single point with band energies (10 atoms, 48 k-points, bands at 7 k-points): 25 s on 16 vCPUs (Intel Xeon).", "r²SCAN+rVV10 single point with independent-particle optics (10 atoms, 100 k-points, 50-point k-mesh for the optics, 129 bands, k·p interpolation between the k-points): 80 s on 4 vCPUs (AMD EPYC).", "r²SCAN+rVV10 single point with independent-particle optics (10 atoms, 100 k-points, 1 k-point for the optics, 15 empty bands): 15 s on 16 vCPUs (AMD EPYC).", "Together these used 16 vCPU-minutes."]}}